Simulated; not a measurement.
{"material": "amorphous Al₈₀Si₁₄Zr₆ oxide", "nominal_atomic_percent": {"Al": 30.77, "O": 61.54, "Si": 5.38, "Zr": 2.31}, "how_its_cells_were_made": "The learned potential PET-MAD-S 1.6 cooled 6 melts of about 98 atoms (starting temperature 3200 to 3300 K) at 70 to 73 K/ps, with its pressure corrected to DFT's, to 45% of their starting temperature, and then to 300 K in a few ps. VASP, in r²SCAN+rVV10 without spin, then relaxed each glass's atoms and volume at 0 K. Springs kept the hot anions from pairing. So fast a quench leaves more disorder than a real glass has, and the composition may really crystallise or unmix.", "cell": "Number 6 of 6. One cell's values scatter about the glass's.", "atoms_in_the_cell": {"Al": 30, "O": 61, "Si": 6, "Zr": 2}, "structure": {"method": "A learned potential's quench, last relaxed in r²SCAN+rVV10 by our DFT code.", "cubic_cell_side_angstrom": 10.146, "positions_angstrom": {"Al": [[6.35, 3.81, 1.36], [7.77, 6.82, 6.3], [4.19, 3.28, 7.05], [8.21, 4.02, 4.48], [5.12, 8.52, 6.92], [4.26, 8.31, 0.95], [0.68, 2.09, 1.13], [3.58, 2.94, 9.86], [9.54, 6.65, 3.93], [7.12, 8.87, 2.1], [9.28, 7.45, 0.81], [9.78, 10.14, 2.35], [8.38, 2.17, 9.88], [0.39, 1.86, 4.68], [4.69, 5.28, 9.36], [0.14, 4.76, 6.43], [1.29, 9.2, 10.08], [8.54, 9.58, 8.68], [4.47, 8.28, 3.96], [6.56, 0.48, 4.85], [8.24, 4.87, 8.73], [1.37, 8.98, 4.52], [3.41, 0.14, 8.86], [2.02, 6.8, 2.39], [5.91, 0.81, 0.33], [8.97, 4.69, 1.46], [7.71, 1.91, 2.86], [3.2, 0.41, 5.83], [9.52, 8.9, 6.45], [4.65, 5.9, 6.13]], "O": [[1.54, 0.92, 5.9], [6.04, 6.98, 6.53], [7.48, 0.62, 9.58], [8.74, 5.57, 7.13], [8.15, 2.94, 8.19], [2.46, 2.64, 1.07], [4.91, 6.88, 0.08], [6.12, 7.76, 3.05], [5.84, 8.57, 8.57], [4.62, 6.51, 4.4], [4.65, 4.19, 5.41], [5.15, 3.79, 0.06], [3.59, 7.38, 6.63], [9.53, 0.26, 7.41], [0.36, 3.02, 6.07], [9.72, 8.81, 9.76], [5.46, 9.26, 5.21], [6.64, 5.81, 8.93], [2.29, 5.1, 2.56], [9.2, 5.89, 9.94], [4.33, 5.01, 7.65], [7.2, 0.97, 6.38], [3.87, 3.1, 3.11], [8.9, 8.7, 2.11], [6.04, 2.07, 4.09], [6.48, 2.02, 1.46], [3.08, 9.36, 4.49], [7.34, 0.12, 3.29], [0.35, 3.95, 1.07], [3.95, 1.96, 5.58], [10.1, 1.93, 9.62], [4.37, 1.25, 9.81], [1.59, 7.08, 8.47], [8.26, 8.23, 7.52], [7.29, 3.64, 5.9], [0.48, 4.23, 8.23], [3.98, 9.9, 7.26], [1.59, 5.76, 6.19], [5.59, 9.48, 1.24], [2.9, 2.62, 8.14], [3.11, 8.96, 10.02], [1.11, 8.4, 6.23], [5.64, 2.58, 7.66], [9.66, 5.06, 4.7], [7.86, 3.88, 0.24], [3.0, 4.79, 9.83], [1.69, 0.27, 8.75], [1.1, 7.26, 0.93], [5.75, 5.19, 2.29], [7.41, 7.8, 0.46], [9.07, 1.52, 1.68], [3.5, 7.83, 2.43], [8.82, 2.25, 4.26], [1.01, 7.46, 3.68], [9.06, 6.24, 2.28], [7.25, 5.79, 4.49], [1.07, 0.2, 1.35], [0.19, 0.04, 4.03], [1.26, 2.55, 3.22], [8.86, 7.78, 5.16], [7.84, 3.81, 2.67]], "Si": [[4.68, 2.88, 4.45], [6.35, 7.33, 9.48], [6.01, 6.17, 3.51], [1.98, 7.12, 6.92], [7.08, 2.49, 6.98], [2.4, 3.5, 2.53]], "Zr": [[1.15, 5.43, 9.65], [0.82, 1.93, 7.77]]}}, "density": {"method": "The volume that VASP's r²SCAN+rVV10 gave after the learned potential's quench.", "known_error": "It was 4% from the measured density (root mean square) in 45 oxide glasses and dense films.", "g_per_cm3": 3.4}, "thermal_conductivity": {"method": "Calculated by the harmonic theory of Allen and Feldman, in r²SCAN+rVV10 without spin, by our plane-wave PAW DFT code. That relaxed the cell's atoms again at its volume, to 0.003 eV/Å, and found its force constants by perturbation theory, at 500 eV and Γ. They were interpolated to 4×4×4 wavevectors, with the long-ranged forces of the Born charges. A mode's diffusivity sums its couplings to the others by the heat flux, and we gave that sum's delta function a Gaussian's standard deviation of 1.5 meV, which is four spacings of the lower half of the modes. The modes have Bose–Einstein statistics, and the structure is frozen at every temperature. Anharmonicity, the long free paths of sound waves, any electrons' heat and a film's interfaces are left out.", "known_error": "It usually reads low, and it failed its check on films. For about 55 bulk oxide glasses at room temperature, it gave a median 0.8 of the measured value, and 0.65 to 1.1 for eight in ten. About a quarter of those were measured as diffusivities, which we multiplied by our own heat capacities. For 19 oxide and nitride films the median was 0.8 too, but that range was 0.5 to 1.6, and it predicted the changes between one laboratory's films no better than assuming none. In–Zn and In–Ga–Zn oxides read 0.45 to 0.75, and no oxide of Hf or Zr could be checked. Other temperatures are nearly unchecked, and the cold values can be much lower still, as Si₃N₄'s was at 100 K.", "cautions": ["Some of these results are doubtful; see the notes after them."], "at_300_k_w_per_m_k": 1.47, "along_x_y_and_z_at_300_k_w_per_m_k": [1.36, 1.51, 1.54], "by_temperature_w_per_m_k": {"100 K": 0.546, "150 K": 0.878, "200 K": 1.14, "250 K": 1.33, "300 K": 1.47, "400 K": 1.66, "500 K": 1.76, "600 K": 1.83}, "notes_on_the_results": {"cautions": ["In this cell, halving or doubling the Gaussian changes the value at 100 K by 10%."]}}, "dielectric_response": {"method": "Perturbation theory in r²SCAN+rVV10 by our DFT code, on a shifted 2×2×2 mesh, with the ions' part from the harmonic modes at Γ. One soft mode can dominate that part in a cell.", "known_error": "These weren't themselves checked against measurements. In 356 oxide cells both constants were a median 2% above those of a method in VASP, whose static constant erred by about 25% against measured oxides. That one was 1.6 to 1.8 times too high for five of nine films with much La or Zr, and only 0.4 to 0.6 of the four highest measured constants, those of Nb₂O₅, SrTa₂O₆, LaLuO₃ and a bismuth borate.", "electronic_dielectric_constant": 2.94, "static_dielectric_constant": 9.33, "mean_born_charges_e": {"Al": 2.87, "O": -1.88, "Si": 3.24, "Zr": 4.63}}, "run_times": ["r²SCAN+rVV10 relaxation, perturbation theory with a field and Allen–Feldman sums in our DFT code (99 atoms): 367 s on 16 vCPUs (AMD EPYC)."]}